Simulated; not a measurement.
{"formula": "AgPaV2O8", "space_group": "P-3m1", "property": "effective masses", "method": {"name": "r²SCAN without spin–orbit coupling or phonons, as the bare bands' conductivity masses, averaged over each edge's carriers at 300 K", "program": "The DFT code and BoltzTraP2 26.3.1"}, "notes": ["A carrier's mass is the harmonic mean over directions.", "The distance to the next band is the least at one k-point, among the states within 0.1 eV of the edge.", "In reality an actinide's 5f bands are much changed by spin–orbit coupling and by correlation, which are left out, so the figures for any edge that is made of them are only a rough guide.", "The remaining notes are on the crystal's structure and ground state.", "Few compounds of Pa have been made, so a missing competing phase is likelier than usual.", "Where empty 5f levels set the gap, that in r²SCAN can be far narrower than a hybrid functional's, and we haven't tested it against measurement.", "With spin–orbit coupling a gap in r²SCAN is usually too narrow, so it needn't be nearer the real one than the gap without."], "caution": "Some of these results are doubtful; see the notes after them.", "values": {"electron_mass_mₑ": 2.3, "electron_masses_by_direction_mₑ": {"in the ab plane": 1.6, "along c": 30}, "electron_density_of_states_mass_mₑ": 5.3, "effective_density_of_conduction_states_at_300_K_per_cm3": 3.1e+20, "conduction_bottom_at": "A", "distance_to_the_next_conduction_band_eV": 0.0, "hole_mass_mₑ": 9.5, "hole_masses_by_direction_mₑ": {"in the ab plane": 11, "along c": 7.8}, "hole_density_of_states_mass_mₑ": 19, "effective_density_of_valence_states_at_300_K_per_cm3": 2e+21, "valence_top_at": "Γ", "distance_to_the_next_valence_band_eV": 0.0}, "structure": {"cell": {"a": 5.829, "c": 6.519}, "sites": [["Ag", "1a", 0, 0, 0], ["Pa", "1b", 0, 0, 0.5], ["V", "2d", "1/3", "2/3", 0.206], ["O", "2d", "1/3", "2/3", 0.9607], ["O", "6i", 0.169, 0.831, 0.2958]], "relaxed_in": "r²SCAN", "starting_structure": "a calculated one from the Alexandria database"}, "ground_state": {"method": "r²SCAN", "program": "dft", "energy_above_hull_meV_per_atom": 41, "magnetic_order": "none"}, "notes_on_the_results": {"notes": ["Two bands meet at the conduction bottom, to within 5 meV.", "Two bands meet at the valence top, to within 5 meV."], "on_the_method": {"known_error": "We have no test on bands as narrow as its holes', whose masses depend strongly on the functional, and whose real carriers often hop as small polarons."}}, "run_times": {"this_property": ["r²SCAN single point with band energies, 2 runs (12 atoms, 4×4×4 k-mesh): 15 s (bands at 42 k-points) and 24 s (bands at 85 k-points) on 4 vCPUs (Intel Xeon).", "r²SCAN single point with band energies, 3 runs (12 atoms, 4×4×4 k-mesh): from 10 s (bands at 140 k-points) to 15 s (bands at 320 k-points) on 16 vCPUs (Intel Xeon), summing to 38 s.", "BoltzTraP2, band interpolation and Boltzmann transport (12 atoms, 7 bands, 235 irreducible k-points): 9 s on 4 vCPUs (AMD EPYC).", "Together these used 13 vCPU-minutes."]}}